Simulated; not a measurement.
{"formula": "Ta2NbAlB8", "space_group": "P6/mmm", "property": "plasma frequency and Fermi velocity", "method": {"name": "r²SCAN", "program": "The DFT code and BoltzTraP2 26.3.1", "known_error": "In our tests on 28 metals, its plasma frequencies missed the measured ones by 13% in the median and were mostly too high, most of all in the magnets Fe and FeSn, at 1.7 and 2.6 times the measured."}, "notes": ["BoltzTraP2 interpolated the bands from 1056 irreducible k-points. The sums over the Fermi surface are at 300 K, without spin–orbit coupling. The plasma frequency is Drude's, unscreened. All electrons are taken to have one mean free path λ, which isn't calculated. Correlations that make electrons heavier are left out."], "values": {"plasma_frequency_eV": 6.01, "rms_fermi_velocity_1e5_m_per_s": 7.28, "resistivity_times_mean_free_path_1e-16_ohm_m2": 10.5, "lowest_plasma_frequency_eV": 5.01, "highest_plasma_frequency_eV": 6.44, "resistivity_times_mean_free_path_along_best_axis_1e-16_ohm_m2": 8.87, "resistivity_times_mean_free_path_along_worst_axis_1e-16_ohm_m2": 16.5}, "structure": {"cell": {"a": 3.043, "c": 13.512}, "sites": [["Ta", "2e", 0, 0, 0.2468], ["Nb", "1a", 0, 0, 0], ["Al", "1b", 0, 0, 0.5], ["B", "4h", "1/3", "2/3", 0.1256], ["B", "4h", "1/3", "2/3", 0.3797]], "relaxed_in": "r²SCAN", "starting_structure": "a calculated one, made by putting other elements into a structure from the Materials Project or the Crystallography Open Database and relaxing it with the learned potential PET-OMat"}, "ground_state": {"method": "r²SCAN", "program": "dft", "energy_above_hull_meV_per_atom": 72, "magnetic_order": "none"}, "notes_on_the_results": {"notes": ["The plasma frequency is 6.44 eV in the ab plane and 5.01 along c, with a root mean square of 6.01. On their own k-mesh, these sums have 0.23 states per eV and atom at the Fermi level.", "The resistivity times λ is 8.87 × 10⁻¹⁶ Ω m² in the ab plane and 16.5 along c, with a harmonic mean of 10.5."]}, "run_times": {"this_property": ["r²SCAN single point with band energies (12 atoms, 507 k-points, bands at 81 k-points): 11 s on 4 vCPUs (AMD EPYC).", "r²SCAN single point with band energies, 6 runs (12 atoms, 507 k-points): from 5 s (bands at 156 k-points) to 9 s (bands at 320 k-points) on 16 vCPUs (AMD EPYC), summing to 45 s.", "BoltzTraP2, band interpolation and Boltzmann transport, 4 runs (12 atoms, 5 bands): from 14 s (81 irreducible k-points) to 24 s (1,056 irreducible k-points) on 4 vCPUs (AMD EPYC), summing to 67 s.", "Together these used 17 vCPU-minutes."]}}